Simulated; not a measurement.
{"material": "amorphous La₃₀Zr₂₇Ta₂₅Al₁₈ oxide", "family": "amorphous high-κ oxides", "design": {"base": "Zr", "second": "La", "second_percent": 30, "third": "Al", "third_percent": 18, "fourth": "Ta", "fourth_percent": 25, "nitrogen": 0}, "nominal_atomic_percent": {"Al": 6.24, "La": 10.4, "O": 65.34, "Ta": 8.67, "Zr": 9.36}, "method": "The learned potential PET-MAD-S 1.6 cooled 6 melts of about 100 atoms (starting temperature 4200 to 4500 K) at 92 to 99 K/ps, with its pressure corrected to DFT's, to 45% of their starting temperature, and then to 300 K in a few ps. r²SCAN+rVV10 then relaxed each glass's atoms and volume at 0 K. Springs kept the hot anions from pairing. So fast a quench leaves more disorder than a real glass has, and the composition may really crystallise or unmix. VASP then calculated the cells in r²SCAN+rVV10 at one k-point, without spin. A cell counts as relaxed if no force is over 0.15 eV/Å. A learned potential proposes how the ions follow a strain or a field, and directions in which it slides are pinned. That can leave one cell's modulus a fifth too high. The moduli are Voigt's averages, an upper bound. Neighbours are counted within 1.32 times the cation's usual distance to its three nearest anions, and their means are over the cations. The mean bond length averages each kind of bond's median. The formation energy is from the elements' crystals and molecules, whose runs had their own cutoff and k-meshes, with no correction. The electrons' responses are plain r²SCAN's. The spectrum is of independent electrons on a finer mesh, with the empty bands raised by HSE06's shift. Tauc's line is fitted where α is 30,000 to 200,000 per cm, and no gap is given where it ends well below the cells' lowest transitions. The index is at 633 nm, from ε∞ in a finite field, with that spectrum's dispersion.", "check_against_measurements": {"summary": "Against measurements on dense films and bulk glasses of oxides and oxynitrides, this method's mean error, and its root-mean-square error in a change, were: density 1% low and 5% (45 cases); Young's modulus 18% low and 21% (29 cases); index 1% high and 3% (34 cases); dielectric constant κ 3% low and 37% (76 cases); Tauc gap 13% low and 23% (31 cases, and 1 with no value). Over amorphous materials of all sorts, they were 1% high and 2% for 50 bond lengths, and 1% high and 13% for 53 coordination numbers. No formation energy or thermal conductivity was compared.", "properties": {"density": {"bar": "met", "least_change_taken_as_resolved": "12%"}, "Young's modulus": {"bar": "missed, with an error in a change of 21% (23% among films), against a bar of 11% and 64% for predicting no change", "least_change_taken_as_resolved": "26%"}, "refractive index": {"bar": "missed, with an error in a change of 4.1% among films, against a bar of 3.5% and 19% for predicting no change", "least_change_taken_as_resolved": "7%"}, "dielectric constant κ": {"bar": "missed, with an error in a change of 37% (45% among films), against a bar of 15% and 90% for predicting no change", "least_change_taken_as_resolved": "57%"}, "Tauc gap": {"bar": "missed, with an error in a change of 23%, against a bar of 9% and 39% for predicting no change", "least_change_taken_as_resolved": "26%"}, "mean bond length": {"bar": "missed, with an error in a change of 2.7% among films, against a bar of 2% and 22% for predicting no change", "least_change_taken_as_resolved": "4%"}, "mean coordination number": {"bar": "missed, with an error in a change of 13% (15% among films), against a bar of 10% and 69% for predicting no change", "least_change_taken_as_resolved": "17%"}}}, "known_limit": "In the comparison with measurements, five of nine films with much La or Zr had a calculated κ of 1.6 to 1.8 times the measured one, though two of LaLuO₃ had a third too little. So a rise in κ that comes from adding either may not be real.", "density_g_per_cm3": {"mean": 6.078, "standard_error": 0.087, "cells": 6}, "youngs_modulus_gpa": {"mean": 96.117, "standard_error": 3.922, "cells": 6}, "refractive_index": {"mean": 2.034, "standard_error": 0.014, "cells": 4}, "static_dielectric_constant": {"mean": 20.619, "standard_error": 1.036, "cells": 4}, "tauc_gap_ev": {"mean": 5.163, "standard_error": 0.066, "cells": 4}, "mean_coordination": {"mean": 6.062, "standard_error": 0.072, "cells": 6}, "mean_bond_length_angstrom": {"mean": 2.181, "standard_error": 0.008, "cells": 6}, "formation_energy_ev_per_atom": {"mean": -3.477, "standard_error": 0.009, "cells": 6}, "reuss_lower_bound_on_youngs_modulus_gpa": 87.578, "neighbours": {"Al": {"O": {"number": 4.405, "median_distance_angstrom": 1.781}}, "La": {"O": {"number": 7.238, "median_distance_angstrom": 2.51}}, "O": {"Al": {"number": 0.416, "median_distance_angstrom": 1.781}, "La": {"number": 1.163, "median_distance_angstrom": 2.51}, "Ta": {"number": 0.765, "median_distance_angstrom": 1.974}, "Zr": {"number": 0.872, "median_distance_angstrom": 2.116}}, "Ta": {"O": {"number": 5.769, "median_distance_angstrom": 1.974}}, "Zr": {"O": {"number": 6.107, "median_distance_angstrom": 2.116}}}, "spectrum": {"note": "Near and below the gap it includes the defect states that so fast a quench leaves.", "photon_energy_ev": [4.2, 4.7, 5.2, 5.7, 6.2, 6.7, 7.2, 7.7, 8.2], "epsilon_2": [0.0, 0.001, 0.052, 0.507, 1.72, 3.498, 4.607, 4.733, 4.598]}, "notes_on_the_results": {"remarks": ["HSE06's highest filled and lowest empty levels at Γ, which may be a defect's, lie 4.87, 5.17, 4.81, 5.11 eV apart in the cells. It puts the six levels on each side of the gap 1.11 eV further apart, on average, than r²SCAN does.", "Tauc's line is fitted to the cells' mean r²SCAN spectrum of independent electrons, raised by that much, where α is 30,000 to 200,000 cm⁻¹. α first reaches 10,000 cm⁻¹ at 5.30 eV and 100,000 cm⁻¹ at 5.90 eV.", "The cells' own indices are 2.069, 2.017, 2.008, 2.040, and those cells' mean density is 6.136 g/cm³."]}, "run_times": ["melt and quench on the learned potential PET-MAD-S 1.6 (with VASP's single points, to correct its pressure), 6 runs (98 to 101 atoms): 7,258 to 11,271 s each on 4 vCPUs (AMD EPYC).", "r²SCAN+rVV10 relaxation in VASP, 6 runs (98 to 101 atoms): 764 to 1,901 s each on 16 vCPUs (AMD EPYC).", "r²SCAN response to a field in VASP, 4 runs (98 to 101 atoms): 1,884 to 4,570 s each on 16 vCPUs (AMD EPYC, Intel Xeon).", "r²SCAN+rVV10 force constants in VASP, 4 runs (98 to 101 atoms): 658 to 1,264 s each on 16 vCPUs (AMD EPYC, Intel Xeon).", "r²SCAN+rVV10 elastic constants in VASP, 6 runs (98 to 101 atoms): 1,264 to 3,439 s each on 16 vCPUs (AMD EPYC).", "HSE06 levels in VASP, 4 runs (98 to 101 atoms): 418 to 577 s each on 16 vCPUs (AMD EPYC).", "r²SCAN optical spectrum in VASP, 4 runs (98 to 101 atoms): 724 to 1,435 s each on 16 vCPUs (AMD EPYC).", "r²SCAN response to a field in VASP (again, by damped steps, as the Born charges had missed their sum rule) (98 atoms): 2,878 s on 16 vCPUs (Intel Xeon)."]}